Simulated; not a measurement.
{"film": "IrAl", "face": "IrAl(110)", "precursor": "IrCp(CO)2", "co_reactants": ["AlCl3", "H2"], "abbreviations": {"CpH": "cyclopentadiene, C5H6", "Cp": "cyclopentadienyl, C5H5"}, "about": "A calculated cycle of thermal atomic layer deposition (ALD), in growth on one face of the film itself, so it says nothing of nucleation on another material. Its values are calculated, and use a measurement only where they say so. The precursor and the process may never have been tried, and volatility wasn't calculated. * marks an adsorbed species, (g) a gas and (s) a solid. Formulas show which atoms are joined, and no multiple bonds.", "caveat": "In rev-vdW-DF2's tests of this slab with Cl, CO and an adatom, a finer k-mesh than the energies' moved an energy of adsorption by up to 0.04 eV (2.2%), a wider cell (where the site was the same) by 0.02 eV (1.0%), and more held layers by 0.08 eV (4.1%), where the percentages are of those energies' mean size.", "series": ["Thermal ALD on IrAl(110) with AlCl3 and then H2, in which the metal's precursor changes", "Thermal ALD on IrAl(110) from IrCp(CO)2, in which the co-reactant changes", "Thermal ALD from IrCp(CO)2 and AlCl3 and then H2, in which the film or its face changes"], "conditions": "IrCp(CO)2 at 10 Pa for 2 s, then AlCl3 at 100 Pa for 10 s, then H2 at 100 Pa for 10 s, each followed by 5 s in vacuum. Single AlCl3 units are in equilibrium with larger molecules, which are taken to land as such units with no barrier.", "method": {"slab": "The slab was cut from the crystal at rev-vdW-DF2's lattice (a = 3.006 Å), and is 6.5 Å thick, with its lowest 50% of atoms held and Al and Ir outermost. In rev-vdW-DF2 it had the lowest surface energy, by only 1 to 3%, of 8 endings of 5 low-index faces that aren't polar, each in its smallest cell, at chemical potentials midway between those of the film's equilibria with its two neighbouring solids.", "dft": "Plane-wave PAW DFT in our DFT code. Each adsorbed fragment and each step was calculated alone on a slab about 11 to 14 Å wide. Learned potentials proposed poses and paths, and rev-vdW-DF2 gave the structures and the adsorbates' harmonic vibrations. r²SCAN+rVV10, optB88-vdW and RPBE are single points on those. optB88-vdW is close kin to rev-vdW-DF2, so their agreement shows little. RPBE has no dispersion, and can leave a molecule unbound on those structures, which acts as a false barrier to its landing, so its kinetics means little for bulky precursors.", "network": "The steps were listed by rule: the loss of each ligand, the scissions of small fragments, chosen transfers of H and of ligands, and the ways to volatile products. A step outside that list may be faster. A metal complex or silane that any of our cycles doses is taken only in the pose in which it lands, even where a step makes it on the face. Some have a form that is lower by 0.2 to about 2 eV, so such a step can be far too slow. A larger ligand breaks down only by the one or two routes that a rough search with the learned potential PET-MAD found easiest, and takes H in one order. That choice matters: for one Ru precursor, adding other cycles' carbon fragments cut the growth 7 to 600 times, and the precursor's own deposition thousands of times. The co-reactant by itself runs on all this cycle's steps, which depend on the precursor's ligands, so its own deposit, and whether growth counts as self-limited, can differ greatly between cycles on one face.", "rates": "Harmonic transition-state theory, on the adsorbates' own modes less a saddle's lowest, with those under 50 cm⁻¹ raised to that, and ideal gases with their full entropy. There's no tunnelling, and equivalent paths count once. Diffusion and a molecule's landing in its adsorbed state are assumed to have no barrier. An atom joins or leaves a solid, with no barrier, as a bare adatom. On a flat face a lone one usually lies well above the solid, so the last ligand may leave more easily at a real step or island. A metal atom can also do so with one of the face's O, as at a kink, and in a further run with one halogen. Either can give etching, which may or may not be real. Where DFT's layers of a compound film's own elements, or of Al or Zn, gather into islands, atoms also pass straight between those and the solids, which can speed etching as well as growth, though a step's values are a lone adatom's. Other atoms first have to leave theirs.", "simulation": "Our own mean-field rate equations, with 15 sites a nm² and nothing fitted to measurements, ran from the clean face for up to 100 cycles. Residues can go on building up for thousands, so even a growth that isn't marked as still changing may later fall, or stop. By-products never return, one with a metal, Si or B but no C or H leaves no faster than its vapour pressure in that functional allows (where it isn't also a reactant, and the calculated solids and 100 Pa of O2 can make it up; RPBE's is often many powers of ten above the others', and can give false etching), and the face keeps its structure. In a cycle, residues stay on top and block the face, and a solid that their chemical potentials favour is only noted. The precursor was also run by itself, on the steps that all its cycles on this face share, and once more with its metal's carbides, nitrides, oxides and phosphides free to grow and one atomic layer of the film within reach. Any carbon of its own can also become graphite, with no barrier, in a third such run, and in no other. In those three its own O, and its N except on a nitride, are crowded as its other fragments are. No other solid has a surface of its own, so the model can miss the growth of an oxide that ends a real window. The cycles ended sooner only where they repeated exactly, or were very slow to integrate. Any others are marked as still changing if their deposit varied by over 5% plus 0.005 atoms a nm² in the last 30, unless they swing. A swing's mean can depend on the time steps. The metal and each calculated compound of the film's two elements can grow, with no barrier to nucleation or to mixing, though a bare metal atom reaches a compound only through its pure solid, and one atomic layer of the earlier film can react in each cycle, or in the whole of a reactant's run by itself. Many windows rest on that depth. Bare foreign adatoms that are under 1e-20 a site name no solid, unless the face also holds islands of them, or bare carbon chains. A gas whose solids weren't calculated is assumed to have another halide's vapour pressure: IrCl3 takes IrI3's. In rev-vdW-DF2 at 300 °C, 37 pairs of one metal's like chlorides, bromides and iodides, of which at least one was under 100 Pa, differed by a mean 0.8 powers of ten (6% of the free energy of vaporisation), and Mo's and Rh's fluorides by up to 4.", "crowding": "A fragment's binding weakens as in DFT's layers of it, or of one with the same two or more atoms other than H, and steeply beyond the densest, which a small cell can make too sharp for a large ligand. Any other, and NH3, is raised by the layer's spreading pressure times its van der Waals footprint, and if it's volatile by at most its binding. Any attraction in DFT's layers is left out, unless single atoms gather into islands. A gas with a calculated vapour pressure counts as volatile above 1e-4 Pa, a sharp switch that can itself start or stop the growth. Only this cycle's own layers lend their curves, so another cycle on this face may crowd the same fragment differently. A molecule that may lie on top of the layer takes almost no room, so one that evaporates slowly can pile up past a layer. A metal complex's saddle is raised as its reactants are, and any other by the mean of its two sides. There are no hydrogen bonds between unlike species, so NH3 and H2O are hindered too much. In 5678 of our rev-vdW-DF2 calculations of a fragment or a saddle in a layer of another, made after this rule was chosen, the mean rise was 0.52 eV, and 0.80 eV by this rule, whose mean error was 0.50 eV (77% of the rises' mean size). 40% of those layers were of O, CO, Cl or F, and 75% on pure metals. A full layer can jam, since a step's products need their whole size in it, which can give a false lack of growth. Growth can be very sensitive to those sizes: making one residue 7% smaller cut one cycle's a hundredfold, and giving fragments that differ only in H their own sizes, in place of one, moved some onsets by over 200 K, in several functionals alike. The model also assumes that H crowds only H, that bare metal atoms crowd only each other, that a co-reactant's own O, N, halogen, Si, B, Al or Zn species crowd only each other (but for O beside a halide or oxide precursor), and that all the rest crowd each other. In DFT's layers those groups do crowd each other. The assumption stands in for a real layer's defects and for reactions on top of it, so the groups' amounts can add up to more than a real face holds. One further run has a single group. Where a layer was calculated in two cells, and its lone fragment binds more strongly in the wider one than in the narrower, that gain is left out, as is any smaller repulsion."}, "checks_against_measurements": ["This model missed our pass mark against published processes (70% of each outcome right, and temperatures within 50 K, better than guessing their median and 75% in order). So did an earlier version, whose cases guided its changes. It ran at its own doses, on flat faces, and is fitted to no case, but wasn't built blind to any. Growth counted, self-limited or not, at any temperature that the paper tried, unless one foreign solid stayed favoured. The figures are rev-vdW-DF2's. Its new cases are too few for a pass. Of 6 processes that grew the metal, it grew it in 3, but all of those are just old cases with one more dose. In 6 that grew an oxide or a nitride, it grew no metal, but nothing else either. For 7 precursors, its temperatures of decomposition were a mean 219 K from the published ones (42% of the absolute temperature; +162 K with its sign), or 120 K (23%; +40 K) if their carbon can become graphite, against 85 K for guessing their median. Many of the published ones are only upper bounds, and one is disputed. On the old cases, which are no test of the changes, it grew the metal in 19 of the 24 that did (RPBE in 4, and rev-vdW-DF2 in 2 if every adsorbate crowds every other), and wrongly in 3 of the 11 that didn't. It was off by 78 K (16%; +58 K) in 18 lowest reported temperatures of growth, against 47 K for guessing, and by 267 K (50%; +255 K) in 8 of decomposition, or 126 K (24%; +37 K) with graphite, against 86 K. Temperatures outside 50 to 650 °C count as those ends, and without graphite 9 of the 15 precursors didn't decompose below 650 °C. Most of the processes that grew the metal burn the ligands of Ru, Rh or Ir, and none confirms the model's growth from a chloride, or of a silicide or an aluminide.", "Against the tabulated enthalpies of 26 whole reactions of 12 precursors (halides, carbonyls and RuO₄), for each molecule of precursor, the mean absolute error was 1.57 eV (47% of the mean size) in rev-vdW-DF2, 1.59 (47%) in r²SCAN+rVV10, 1.94 (57%) in optB88-vdW and 1.76 (52%) in RPBE. Every one was too far uphill in every method, so the methods' spread doesn't show this error. VASP repeated three of them in all but RPBE, and was a further 0.05 to 0.36 eV uphill (2% to 13% of the error). In rev-vdW-DF2, 93 differences between them of over 0.3 eV (5.1 on average) were 15% off, and 95% had the right sign. So rev-vdW-DF2 missed our pass mark (0.5 eV and 15%). For 3 that burn two precursors' ligands, the mean absolute error was 5.53 eV (8.9% of the mean size) in rev-vdW-DF2, 4.46 (7.1%) in r²SCAN+rVV10, 5.67 (9.1%) in optB88-vdW and 4.88 (7.8%) in RPBE. So rev-vdW-DF2 missed our pass mark (the same).", "Against 15 barriers of small molecules on Ru, Rh, Ir and NiAl, derived from measurements (three are those of functionals that match molecular beams, one of them RPBE), the mean absolute error was 0.41 eV (46% of the mean size) in rev-vdW-DF2, 0.50 (55%) in r²SCAN+rVV10, 0.35 (39%) in optB88-vdW and 0.16 (18%) in RPBE. On average rev-vdW-DF2 put the 7 from the gas 0.56 eV (77%) too low, the 5 splittings on the surface 0.29 eV (31%) too low and the 3 recombinations 0.28 eV (22%) too high. In rev-vdW-DF2, 29 differences between them of over 0.2 eV (0.87 on average) were 58% off, and 86% had the right sign. So rev-vdW-DF2 missed our pass mark (0.2 eV and 25%, with differences under 50% off and 85% right in sign). RPBE met it. Trends between faces are barely tested. No measured case had a halogen, a precursor or a large ligand, or was on Mo or a silicide.", "Against 9 binding energies of H, O and small molecules on Ru, Rh and Ir, derived from measurements, the mean absolute error was 0.33 eV (29% of the mean size) in rev-vdW-DF2, 0.49 (43%) in r²SCAN+rVV10, 0.33 (29%) in optB88-vdW and 0.29 (25%) in RPBE. In rev-vdW-DF2, all of them were too strong. RPBE's error is mostly that of NH₃ and two alkanes, which it binds too weakly or not at all. In rev-vdW-DF2, 7 differences between them of over 0.2 eV (0.61 on average) were 25% off, and 100% had the right sign. So rev-vdW-DF2 missed our pass mark (0.2 eV and 25%, with differences under 50% off and 85% right in sign). Trends between faces are barely tested. No measured case had a halogen, a precursor or a large ligand, or was on Mo or a compound."], "this_network": {"fragments": 90, "steps": {"with a saddle": 119, "with no saddle on their lowest proposed path": 1, "with an estimated top": 5, "dropped, since a fragment of theirs falls apart by itself": 1, "left out for want of a value": 1}, "layers": 16, "left_out": ["HCl* + O* → OH* + Cl*"]}, "how_steps_are_given": "Each functional's list is the reaction energy and the barrier (electronic, in eV), and log10 of the rate constant per second at 200, 300 and 400 °C. All are for the bare face, and count from reactants that lie apart, so crowding changes them. A rate is the constant times each reactant's coverage, and a landing's is for one site at its dose's pressure. The bonds and the prefactor are rev-vdW-DF2's, and the prefactor goes with the electronic barrier at 300 °C. The lists of fastest steps rank only scissions, chosen transfers and desorption, and not additions or most other reverse steps, which may be faster.", "cycle": {"simulation": "rev-vdW-DF2's at 275 °C", "outcome": "self-limited growth, off the film's composition", "its last cycle's balance for each Ir atom, to two figures, without traces but with side reactions, which an endless supply of gas can make huge": "IrCp(CO)2(g) + 0.25 [AlCl3]2(g) + 0.12 AlCl3(g) + 0.76 H2(g) → 0.17 IrAl(s) + 0.83 Ir(s) + 0.45 AlCpCl2(g) + 0.55 CpH(g) + 2 CO(g) + 0.97 HCl(g)", "route": "One closed route along that cycle's net flows, for one unit of Ir. Others run beside it, so its net reaction needn't be the balance. On balance this route takes up no AlCl3.", "net": {"reaction": "IrCp(CO)2(g) + 1/2 H2(g) → Ir(s) + CpH(g) + 2 CO(g)", "electronic energy, and free energy at 200, 300 and 400 °C with each gas at 1 bar, in eV": {"rev-vdW-DF2": [1.17, 0.04, -0.18, -0.4], "r²SCAN+rVV10": [1.28, 0.16, -0.07, -0.29], "optB88-vdW": [1.11, -0.01, -0.24, -0.46], "RPBE": [1.24, 0.11, -0.11, -0.33]}, "agreement": "The functionals agree on the sign at 300 °C, where they differ by up to 0.17 eV, or 113% of its mean size.", "by_other_methods": {"about": "Enthalpy at 298 K, partly from measurement. The gases and the solid's free atoms are in each method, in Gaussians, with rev-vdW-DF2's vibrations. The atoms condense by their elements' measured enthalpies of sublimation (CRC Handbook, 2000), and a compound forms from its elements in rev-vdW-DF2. It has no spin–orbit coupling, whose lowering of a heavy atom would put deposition further downhill. No rate or simulation uses it. Against the tabulated enthalpies of 12 reductions of gaseous halides and oxides by H₂, the mean absolute error was 0.46 eV (20% of the mean size) in ωB97M-V, 0.55 (23%) in ωB97M(2) and 0.35 (15%) in CCSD(T). So ωB97M-V missed our pass mark (0.5 eV and 15%). On the 26 reactions by which the slabs' methods were checked, the mean absolute error was 0.72 eV (21% of the mean size) in ωB97M-V, 0.85 (25%) in ωB97M(2) and 0.32 (9.4%) in CCSD(T). On the 3 that burn ligands, the mean absolute error was 1.68 eV (2.7% of the mean size) in ωB97M-V, 1.68 (2.7%) in ωB97M(2) and 0.32 (2.1%) in CCSD(T) (on the 1 that gave a value). No scored case had Rh or Ir.", "enthalpy_at_25_°C_eV": {"CCSD(T)": 0.96, "ωB97M-V": 0.71, "ωB97M(2)": 1.57}}}, "doses": [{"dose": "IrCp(CO)2", "sum": "IrCp(CO)2(g) → Ir(s) + CCHCHCHC* + 2 CO(g) + H2(g)", "steps": [{"step": "IrCp(CO)2(g) → IrCp(CO)2*", "rev-vdW-DF2": [-2.86, 0.0, 3.7, 3.6, 3.6], "r²SCAN+rVV10": [-3.29, 0.0, 3.7, 3.6, 3.6], "optB88-vdW": [-2.76, 0.0, 3.7, 3.6, 3.6], "RPBE": [-1.23, 0.0, 3.7, 3.6, 3.6]}, {"step": "IrCp(CO)2* → IrCp(CO)* + CO*", "rev-vdW-DF2": [-0.61, 0.27, 9.9, 10.4, 10.8], "r²SCAN+rVV10": [-0.66, 0.23, 10.3, 10.7, 11.0], "optB88-vdW": [-0.64, 0.23, 10.3, 10.7, 11.0], "RPBE": [-0.72, 0.19, 10.7, 11.1, 11.4], "bonds_at_the_saddle": "Ir–C 3.10 Å", "log10_prefactor": 12.7}, {"step": "IrCp(CO)* → Ir(Cp)* + CO*", "rev-vdW-DF2": [-0.34, 0.12, 11.3, 11.5, 11.7], "r²SCAN+rVV10": [-0.4, 0.07, 11.7, 11.9, 12.0], "optB88-vdW": [-0.34, 0.12, 11.2, 11.5, 11.6], "RPBE": [-0.52, 0.08, 11.7, 11.9, 12.0], "bonds_at_the_saddle": "Ir–C 2.65 Å", "log10_prefactor": 12.5}, {"step": "Ir(Cp)* → Ir(cyclo[CCHCHCHCH])* + H*", "rev-vdW-DF2": [0.19, 1.12, 1.3, 3.1, 4.4], "r²SCAN+rVV10": [0.12, 1.07, 1.8, 3.6, 4.8], "optB88-vdW": [0.33, 1.28, -0.4, 1.7, 3.2], "RPBE": [0.43, 1.35, -1.2, 1.1, 2.7], "bonds_at_the_saddle": "C–H 1.41 Å", "log10_prefactor": 13.0}, {"step": "Ir(cyclo[CCHCHCHCH])* → Ir* + cyclo[CCHCHCHCH]*", "rev-vdW-DF2": [1.21, 1.31, -0.3, 2.1, 3.8], "r²SCAN+rVV10": [1.41, 1.52, -2.5, 0.3, 2.2], "optB88-vdW": [1.07, 1.19, 1.0, 3.2, 4.7], "RPBE": [1.3, 1.43, -1.5, 1.1, 2.9], "bonds_at_the_saddle": "Ir–C 2.63 Å", "log10_prefactor": 13.7}, {"step": "cyclo[CCHCHCHCH]* → cyclo[CCCHCHCH]* + H*", "rev-vdW-DF2": [-0.34, 0.47, 9.2, 9.9, 10.4], "r²SCAN+rVV10": [-0.44, 0.41, 9.9, 10.5, 10.9], "optB88-vdW": [-0.32, 0.5, 8.9, 9.7, 10.2], "RPBE": [-0.32, 0.5, 9.0, 9.7, 10.2], "bonds_at_the_saddle": "C–H 1.43 Å", "log10_prefactor": 14.1}, {"step": "cyclo[CCCHCHCH]* → CCHCHCHC*", "rev-vdW-DF2": [-0.34, 0.81, 4.7, 6.2, 7.2], "r²SCAN+rVV10": [-0.4, 0.86, 4.3, 5.8, 6.9], "optB88-vdW": [-0.27, 0.81, 4.8, 6.2, 7.2], "RPBE": [-0.35, 0.87, 4.1, 5.7, 6.8], "bonds_at_the_saddle": "C–C 2.25 Å", "log10_prefactor": 13.3}, {"step": "CO* → CO(g)", "times": "2", "rev-vdW-DF2": [2.19, 2.19, -6.7, -2.8, -0.1], "r²SCAN+rVV10": [2.42, 2.42, -9.0, -4.7, -1.7], "optB88-vdW": [2.11, 2.11, -5.8, -2.0, 0.6], "RPBE": [1.85, 1.85, -3.1, 0.2, 2.5], "log10_prefactor": 16.5}, {"step": "2 H* → H2*, with no saddle by assumption", "note": "Many starts of H2* fell apart as they relaxed on the learned potential PET-MAD, so the simulation lets it split and rejoin with no saddle, beside any path that has one. DFT didn't test that.", "reaction_energy_eV": {"rev-vdW-DF2": 1.2, "r²SCAN+rVV10": 1.43, "optB88-vdW": 1.09, "RPBE": 1.04}}, {"step": "H2* → H2(g)", "rev-vdW-DF2": [0.04, 0.04, 11.7, 11.6, 11.5], "r²SCAN+rVV10": [0.04, 0.04, 11.7, 11.6, 11.5], "optB88-vdW": [0.06, 0.06, 11.5, 11.5, 11.4], "RPBE": [-0.01, 0.0, 12.2, 12.0, 11.9], "log10_prefactor": 11.9}, {"step": "Ir* → Ir(s)", "reaction_energy_eV": {"rev-vdW-DF2": -1.71, "r²SCAN+rVV10": -1.82, "optB88-vdW": -1.55, "RPBE": -1.53}}]}, {"dose": "H2", "sum": "CCHCHCHC* + 3/2 H2(g) → CpH(g)", "steps": [{"step": "CCHCHCHC* → cyclo[CCCHCHCH]*", "rev-vdW-DF2": [0.34, 1.15, 1.1, 3.2, 4.7], "r²SCAN+rVV10": [0.4, 1.26, 0.0, 2.3, 3.9], "optB88-vdW": [0.27, 1.08, 2.0, 3.9, 5.3], "RPBE": [0.35, 1.22, 0.4, 2.6, 4.2], "bonds_at_the_saddle": "C–C 2.25 Å", "log10_prefactor": 13.4}, {"step": "H2(g) → H2*", "times": "3/2", "rev-vdW-DF2": [-0.04, 0.0, 5.8, 5.7, 5.7], "r²SCAN+rVV10": [-0.04, 0.0, 5.8, 5.7, 5.7], "optB88-vdW": [-0.06, 0.0, 5.8, 5.7, 5.7], "RPBE": [0.01, 0.01, 5.8, 5.7, 5.7]}, {"step": "H2* → 2 H*, with no saddle by assumption", "times": "3/2", "note": "Many starts of H2* fell apart as they relaxed on the learned potential PET-MAD, so the simulation lets it split and rejoin with no saddle, beside any path that has one. DFT didn't test that.", "reaction_energy_eV": {"rev-vdW-DF2": -1.2, "r²SCAN+rVV10": -1.43, "optB88-vdW": -1.09, "RPBE": -1.04}}, {"step": "cyclo[CCCHCHCH]* + H* → cyclo[CCHCHCHCH]*", "rev-vdW-DF2": [0.34, 0.81, 3.6, 5.1, 6.2], "r²SCAN+rVV10": [0.44, 0.85, 3.2, 4.8, 5.9], "optB88-vdW": [0.32, 0.82, 3.5, 5.0, 6.1], "RPBE": [0.32, 0.81, 3.6, 5.1, 6.1], "bonds_at_the_saddle": "C–H 1.43 Å", "log10_prefactor": 12.2}, {"step": "cyclo[CCHCHCHCH]* + H* → (Cp)*", "rev-vdW-DF2": [-0.39, 0.52, 7.0, 8.0, 8.7], "r²SCAN+rVV10": [-0.38, 0.54, 6.9, 7.9, 8.5], "optB88-vdW": [-0.37, 0.55, 6.7, 7.7, 8.4], "RPBE": [-0.34, 0.52, 7.0, 8.0, 8.7], "bonds_at_the_saddle": "C–H 1.57 Å", "log10_prefactor": 12.6}, {"step": "(Cp)* + H* → CpH*", "rev-vdW-DF2": [-0.18, 0.85, 3.1, 4.7, 5.7], "r²SCAN+rVV10": [-0.25, 0.82, 3.5, 4.9, 5.9], "optB88-vdW": [-0.14, 0.95, 2.1, 3.8, 4.9], "RPBE": [-0.18, 0.94, 2.1, 3.8, 5.0], "bonds_at_the_saddle": "C–H 1.58 Å", "log10_prefactor": 12.1}, {"step": "CpH* → CpH(g)", "rev-vdW-DF2": [2.08, 2.08, -2.9, 0.8, 3.4], "r²SCAN+rVV10": [2.45, 2.45, -6.8, -2.4, 0.6], "optB88-vdW": [1.87, 1.87, -0.6, 2.7, 5.0], "RPBE": [0.84, 0.84, 10.4, 11.8, 12.7], "log10_prefactor": 19.1}]}]}, "competing_reactions": {"fastest_steps_of_each_reactant_and_ligand": {"IrCp(CO)2*": [{"step": "IrCp(CO)2* → IrCp(CO)* + CO*", "values": "as above"}, {"step": "IrCp(CO)2* → Ir(CO)2* + (Cp)*", "note": "Its top is the highest of several saddles.", "rev-vdW-DF2": [-0.11, 0.52, 8.4, 9.2, 9.8], "r²SCAN+rVV10": [-0.05, 0.61, 7.5, 8.5, 9.2], "optB88-vdW": [-0.17, 0.45, 9.1, 9.8, 10.4], "RPBE": [-0.08, 0.89, 4.4, 6.0, 7.1], "bonds_at_the_saddle": "Ir–C 2.75 Å", "log10_prefactor": 13.8}, {"step": "IrCp(CO)2* → Ir(cyclo[CCHCHCHCH])(CO)2* + H*", "rev-vdW-DF2": [-0.27, 0.68, 6.7, 7.7, 8.4], "r²SCAN+rVV10": [-0.24, 0.62, 7.3, 8.2, 8.9], "optB88-vdW": [-0.22, 0.8, 5.5, 6.7, 7.6], "RPBE": [-0.03, 0.9, 4.3, 5.7, 6.8], "bonds_at_the_saddle": "C–H 1.33 Å", "log10_prefactor": 13.7}, {"step": "IrCp(CO)2* → IrCp(CO)2(g)", "rev-vdW-DF2": [2.86, 2.86, -11.2, -6.0, -2.4], "r²SCAN+rVV10": [3.29, 3.29, -15.7, -9.7, -5.5], "optB88-vdW": [2.76, 2.76, -10.0, -5.0, -1.6], "RPBE": [1.23, 1.23, 6.2, 8.4, 9.9], "log10_prefactor": 19.2}], "AlCl3*": [{"step": "AlCl3* → AlCl2* + Cl*", "rev-vdW-DF2": [-0.02, 0.26, 10.0, 10.5, 10.8], "r²SCAN+rVV10": [-0.01, 0.16, 11.1, 11.4, 11.6], "optB88-vdW": [0.02, 0.32, 9.3, 9.9, 10.3], "RPBE": [-0.01, 0.35, 9.0, 9.6, 10.1], "bonds_at_the_saddle": "Al–Cl 3.45 Å", "log10_prefactor": 12.8}, {"step": "AlCl3* → AlCl3(g)", "rev-vdW-DF2": [2.08, 2.08, -4.7, -1.1, 1.5], "r²SCAN+rVV10": [2.29, 2.29, -7.0, -2.9, -0.1], "optB88-vdW": [2.08, 2.08, -4.7, -1.1, 1.5], "RPBE": [1.08, 1.08, 5.9, 7.7, 9.0], "log10_prefactor": 17.2}], "H2*": [{"step": "H2* → 2 H*, with no saddle by assumption", "values": "as above"}, {"step": "H2* → H2(g)", "values": "as above"}, {"step": "H2* → 2 H*", "rev-vdW-DF2": [-1.2, 0.11, 10.2, 10.4, 10.5], "r²SCAN+rVV10": [-1.43, 0.03, 11.0, 11.0, 11.1], "optB88-vdW": [-1.09, 0.13, 10.0, 10.2, 10.3], "RPBE": [-1.04, 0.21, 9.1, 9.5, 9.8], "bonds_at_the_saddle": "H–H 0.77 Å", "log10_prefactor": 11.3}], "(Cp)*": [{"step": "(Cp)* → cyclo[CCHCHCHCH]* + H*", "rev-vdW-DF2": [0.39, 0.91, 4.9, 6.4, 7.4], "r²SCAN+rVV10": [0.38, 0.91, 4.8, 6.4, 7.4], "optB88-vdW": [0.37, 0.92, 4.7, 6.3, 7.3], "RPBE": [0.34, 0.85, 5.5, 6.9, 7.9], "bonds_at_the_saddle": "C–H 1.57 Å", "log10_prefactor": 14.4}], "CO*": [{"step": "CO* → CO(g)", "values": "as above"}, {"step": "CO* → C* + O*", "rev-vdW-DF2": [1.5, 2.81, -17.1, -12.0, -8.4], "r²SCAN+rVV10": [1.54, 3.0, -19.1, -13.7, -9.8], "optB88-vdW": [1.4, 2.82, -17.2, -12.1, -8.5], "RPBE": [2.09, 3.19, -21.1, -15.4, -11.3], "bonds_at_the_saddle": "C–O 1.79 Å", "log10_prefactor": 12.7}]}, "the_precursor_alone": {"about": "One dose and purge of the precursor on the clean face at 400 °C, in rev-vdW-DF2's simulation.", "gases_given_off_less_taken_up_per_nm2": {"CO(g)": 7.9, "H2(g)": 5.1, "IrCp(CO)2(g)": -3.9}, "left_on_each_nm2": {"CCHCHCC*": 2.3, "CCHCHCHC*": 1.6, "Ir*": 0.065}, "one_of_its_routes": "IrCp(CO)2(g) → Ir(s) + CCHCHCHC* + 2 CO(g) + H2(g)", "steps": [{"step": "IrCp(CO)2(g) → IrCp(CO)2*", "values": "as above"}, {"step": "IrCp(CO)2* → IrCp(CO)* + CO*", "values": "as above"}, {"step": "IrCp(CO)* → Ir(Cp)* + CO*", "values": "as above"}, {"step": "Ir(Cp)* → Ir(cyclo[CCHCHCHCH])* + H*", "values": "as above"}, {"step": "Ir(cyclo[CCHCHCHCH])* → Ir* + cyclo[CCHCHCHCH]*", "values": "as above"}, {"step": "cyclo[CCHCHCHCH]* → cyclo[CCCHCHCH]* + H*", "values": "as above"}, {"step": "cyclo[CCCHCHCH]* → CCHCHCHC*", "values": "as above"}, {"step": "CO* → CO(g)", "times": "2", "values": "as above"}, {"step": "2 H* → H2*, with no saddle by assumption", "values": "as above"}, {"step": "H2* → H2(g)", "values": "as above"}, {"step": "Ir* → Ir(s)", "values": "as above"}]}, "by_thermodynamics": {"about": "Each reactant's most favourable overall reaction by itself or with the film, whatever its rate, among the calculated solids and this network's gases, by rev-vdW-DF2's free energy at 300 °C.", "IrCp(CO)2": {"reaction": "4/3 IrAl(s) + IrCp(CO)2(g) → 2/3 Al2O3(s) + 7/3 Ir(s) + 23/4 C(s) + 5/4 CH4(g)", "electronic energy, and free energy at 200, 300 and 400 °C with each gas at 1 bar, in eV": {"rev-vdW-DF2": [-8.05, -7.51, -7.39, -7.27], "r²SCAN+rVV10": [-8.5, -7.96, -7.85, -7.73], "optB88-vdW": [-8.4, -7.86, -7.74, -7.62], "RPBE": [-5.38, -4.83, -4.72, -4.6]}, "agreement": "The functionals agree on the sign at 300 °C, where they differ by up to 3.13 eV, or 45% of its mean size."}, "AlCl3": {"reaction": "AlCl3(g) → 1/2 [AlCl3]2(g)", "electronic energy, and free energy at 200, 300 and 400 °C with each gas at 1 bar, in eV": {"rev-vdW-DF2": [-0.63, -0.22, -0.14, -0.06], "r²SCAN+rVV10": [-0.72, -0.3, -0.23, -0.15], "optB88-vdW": [-0.65, -0.24, -0.16, -0.08], "RPBE": [-0.46, -0.05, 0.03, 0.11]}, "agreement": "The functionals disagree on the sign at 300 °C, where they differ by up to 0.26 eV, or 186% of its mean size."}, "H2": "none"}, "decomposition_in_the_gas": {"method": "Single points in Gaussian bases in our DFT code, on PBE0-D3(BJ) structures, for the single steps that a search with the learned potential OrbMol-v2 found likeliest. Saddles have transition-state theory's rates, and bonds that break without one a ceiling, from rejoining at every collision. The rates are for 10 Pa of the vapour in 100 Pa of N2, and are forward ones alone, so less is lost where the products rejoin. Surfaces, chains and routes of several steps aren't counted, and can be far faster. Against 5 measured rates of silanes' and aluminium alkyls' eliminations at high pressure, the rates were off by a mean factor of 18.1 in ωB97M-V, 19.8 in PBE0-D3(BJ) and 86.0 in r²SCAN-D4. As free-energy barriers, in ωB97M-V, 8 differences between them of over 0.2 eV (0.68 on average) were 29% off, and 100% had the right sign. So ωB97M-V missed our pass mark (tenfold, with differences under 50% off and 85% right in sign). No transition metal's rate was checked, nor the slowing at low pressure. These rates aren't in the simulation.", "IrCp(CO)2": {"fastest_at_400_°C": "IrCp(CO)2 → IrCp(CO) + CO", "doubts": ["Some of these results are doubtful; see the notes after them."], "log10 of a ceiling on the calculated channels' forward rate per second at 200, 300 and 400 °C": {"ωB97M-V": [-11.3, -6.1, -2.4], "PBE0-D3(BJ)": [-14.3, -8.5, -4.5], "r²SCAN-D4": [-14.4, -8.6, -4.6], "ωB97M(2)": [-14.0, -8.3, -4.4], "CCSD(T)": [-12.7, -7.2, -3.4]}, "notes_on_the_results": {"doubts": ["The fastest channel, IrCp(CO)2 → IrCp(CO) + CO, needs a change of spin, so its real rate may be lower by many powers of ten."]}}, "AlCl3": {"fastest_at_400_°C": "AlCl3 → AlCl2 + Cl", "log10 of a ceiling on the calculated channels' forward rate per second at 200, 300 and 400 °C": {"ωB97M-V": [-40.4, -30.4, -24.0], "PBE0-D3(BJ)": [-38.6, -28.8, -22.6], "r²SCAN-D4": [-38.8, -29.1, -22.9], "ωB97M(2)": [-39.3, -29.6, -23.4], "CCSD(T)": [-39.3, -29.6, -23.4]}, "notes_on_the_results": {"doubts": ["The splitting of Al2Cl6 isn't counted as decomposition. In ωB97M-V, 0.134% of the formula units in 10 Pa are single AlCl3 at 100 °C, and 99.8% at 400 °C. The total lacks their reactions with each other, and the oligomers' own channels."]}}, "H2": {"fastest_at_400_°C": "H2 → 2 H", "log10 of a ceiling on the calculated channels' forward rate per second at 200, 300 and 400 °C": {"ωB97M-V": [-39.8, -31.6, -25.8], "PBE0-D3(BJ)": [-38.0, -30.1, -24.5], "r²SCAN-D4": [-39.4, -31.3, -25.6], "ωB97M(2)": [-39.8, -31.6, -25.8], "CCSD(T)": [-40.2, -31.9, -26.1]}}}}, "simulated_growth": {"about": "Simulated every 25 °C. Growth is the metal's atoms a nm² in the last cycle, and counts from 0.15. It's unlimited, as in chemical vapour deposition, if it's over 30 or if a dose of the precursor by itself still deposits over a quarter as much after 200 to 1,900 s of it, on the shared steps, which lack any traps or routes that this cycle's add. That deposit may then still be changing, by tenfold or more. What one reactant deposits otherwise is named at about that share, and etching is a net loss of the metal. Such rates assume an endless supply of gas. Self-limited growth needn't be saturated, since the cycle may clear the residues that stop a reactant by itself. A window is where growth is self-limited, the metal's share of the deposit is within 9 at.% of the film's, the precursor doesn't go on depositing with its residues, and no foreign solid is named. One is named only if it's favoured at the end of every dose (in unlimited growth, of the precursor's), among the elements and the incomplete set of compounds, nearly all binary, that were calculated. The face also has to hold over one atom a nm² of each of its foreign elements, even if only in whole ligands, so a solid may be favoured within a window too. Of several, the one that gains most for each of its atoms is named, though another may be more stable. All four functionals put every checked deposition from a halide, a carbonyl or RuO4 too far uphill, by about half of its enthalpy's mean size, so a lack of growth, or etching, may be false even where they agree.", "doubt": "The precursor's carbon has no sink in the model's main runs, so any that stays shuts the face, and limits the growth by assumption. A lack of deposition by the precursor alone, or a window's upper end, is therefore no sign that it's stable. In the other limit, if its carbon can also become graphite with no barrier, which may be too easy, the precursor alone first goes on depositing at 475 °C in rev-vdW-DF2. Only bare C atoms and chains become graphite, so any other fragments can jam the face, and delay that by over 100 K.", "rev-vdW-DF2": {"outcomes": {"50 to 100 °C": "no growth of IrAl, with solid Al2O3 favoured", "125 to 150 °C": "self-limited growth, off the film's composition, with solid Al2O3 favoured", "175 to 350 °C": "self-limited growth, off the film's composition", "375 to 450 °C": "self-limited growth, off the film's composition, with solid C favoured", "475 to 650 °C": "self-limited growth, off the film's composition"}, "°C": [100, 150, 200, 250, 300, 350, 400], "Ir in a cycle": [0.061, 1.9, 3.5, 4.2, 2.2, 2.3, 2.8], "Al in a cycle": [-0.011, 0, 0, 0.071, 1.5, 1.3, 0.78], "Ir from the precursor alone, with no sink for its carbon": [0.0068, 0.026, 0, 0, 0, 0, 0], "Ir from the precursor alone, if its residues can form solids, and its carbon graphite, with no barrier": [0.0068, 0.026, 0, 0, 0, 0, 0], "C left in broken ligands by its first dose": [6.7, 7.5, 14, 20, 20, 20, 20], "at_100_°C_where_the_cycles_give_no_growth": {"left_on_each_nm2": {"H*": 5.9, "AlCl2*": 1.7, "CCHCHCHC*": 1.5, "CO*": 1.5}, "most_limiting_step": "Ir(CO)* → Ir* + CO*, in the dose and purge of H2. Its barrier on the bare face is 0.66 eV. Made ten times faster both ways, it raises the growth a few cycles later from 0.061 to 0.2, the most of 16 tried that pile up no residue. Over the last 20 of 200 more cycles the mean growth is 0.16 with that haste, and 0.061 without. It makes a bare adatom, which real growth may not need."}}, "r²SCAN+rVV10": {"outcomes": {"50 °C": "no growth of IrAl", "75 to 125 °C": "no growth of IrAl, with solid Al2O3 favoured", "150 to 175 °C": "self-limited growth, off the film's composition, with solid Al2O3 favoured", "200 to 650 °C": "self-limited growth, off the film's composition"}, "°C": [100, 150, 200, 250, 300, 350, 400], "Ir in a cycle": [0.0077, 0.81, 0.83, 3.8, 4.0, 2.3, 3.0], "Al in a cycle": [0, 0, 0, 0.028, 0.25, 1.5, 1.5], "Ir from the precursor alone, with no sink for its carbon": [0, 0, 0.028, 0, 0, 0, 0], "Ir from the precursor alone, if its residues can form solids, and its carbon graphite, with no barrier": [0, 0, 0.028, 0, 0, 0, 0], "C left in broken ligands by its first dose": [4.0, 6.2, 10, 15, 20, 20, 20], "at_125_°C_where_the_cycles_give_no_growth": {"left_on_each_nm2": {"H*": 12, "CO*": 3.0, "Cl*": 1.4, "AlHCl2*": 0.77}, "most_limiting_step": "Ir(CO)* → Ir* + CO*, in the dose and purge of H2. Its barrier on the bare face is 0.62 eV. Made ten times faster both ways, it raises the growth a few cycles later from 0.12 to 0.26, the most of 15 tried that pile up no residue. Over the last 20 of 200 more cycles the mean growth is 0.24 with that haste, and 0.12 without. It makes a bare adatom, which real growth may not need."}}, "optB88-vdW": {"outcomes": {"50 to 100 °C": "no growth of IrAl, with solid Al2O3 favoured", "125 °C": "no growth of IrAl", "150 to 300 °C": "self-limited growth, off the film's composition", "325 to 400 °C": "self-limited growth, off the film's composition, with solid C favoured", "425 to 650 °C": "self-limited growth, off the film's composition"}, "°C": [100, 150, 200, 250, 300, 350, 400], "Ir in a cycle": [0.045, 0.95, 3.0, 3.4, 3.5, 3.2, 3.6], "Al in a cycle": [-0.015, 0, 0, 0.036, 1.1, 1.2, 0.58], "Ir from the precursor alone, with no sink for its carbon": [0.009, 0.011, 0, 0, 0, 0, 0], "Ir from the precursor alone, if its residues can form solids, and its carbon graphite, with no barrier": [0.009, 0.011, 0, 0, 0, 0, 0], "still_changing_in_the_last_cycle": "125 °C", "earlier_cycles_that_did_grow_where_the_last_doesn't,_if_ten_or_more": {"125 °C": 85}, "C left in broken ligands by its first dose": [3.5, 3.7, 16, 20, 20, 20, 20], "at_125_°C_where_the_cycles_give_no_growth": {"left_on_each_nm2": {"Ir(Cp)*": 3.5, "Cl*": 2.6, "H*": 1.6, "AlCl2*": 1.4}, "most_limiting_step": "None was confirmed. Making Ir(CO)* → Ir* + CO* ten times faster both ways raises the growth a few cycles later from 0.14 to 0.92, the most of 17 tried that pile up no residue, but that gain fades. Over the last 20 of 200 more cycles the mean growth is 0.16 with that haste, and 0.11 without. No other step was followed so long."}}, "RPBE": {"outcomes": {"50 to 175 °C": "no growth of IrAl", "200 °C": "no growth of IrAl, with solid C favoured", "225 to 475 °C": "self-limited growth, off the film's composition, with solid C favoured", "500 to 650 °C": "self-limited growth, off the film's composition"}, "°C": [100, 150, 200, 250, 300, 350, 400], "Ir in a cycle": [0, 0, 0.15, 0.32, 0.34, 0.37, 0.35], "Al in a cycle": [0, 0, -0.036, 0, 0, 0, 0.0067], "Ir from the precursor alone, with no sink for its carbon": [0, 0, 0.028, 0, 0, 0, 0], "Ir from the precursor alone, if its residues can form solids, and its carbon graphite, with no barrier": [0, 0, 0.028, 0, 0, 0, 0.068], "earlier_cycles_that_did_grow_where_the_last_doesn't,_if_ten_or_more": {"200 °C": 14}, "C left in broken ligands by its first dose": [0, 0.1, 1.2, 7.5, 12, 12, 12], "at_200_°C_where_the_cycles_give_no_growth": {"left_on_each_nm2": {"Ir(Cp)*": 1.4, "AlCl*": 0.97, "CCHCHCHC*": 0.65, "Ir(cyclo[CCHCHCHCH])*": 0.14}, "most_limiting_step": "Ir(cyclo[CCHCHCHCH])* → Ir* + cyclo[CCHCHCHCH]*, in the dose and purge of AlCl3. Its barrier on the bare face is 1.43 eV. Made ten times faster both ways, it raises the growth a few cycles later from 0.15 to 0.3, the most of 17 tried that pile up no residue. Over the last 20 of 200 more cycles the mean growth is 0.22 with that haste, and 0.13 without. It makes a bare adatom, which real growth may not need."}}, "rev-vdW-DF2, if every adsorbate crowds every other": {"50 to 175 °C": "no growth of IrAl", "200 to 650 °C": "self-limited growth, off the film's composition"}, "rev-vdW-DF2, if a metal atom can join or leave the film with one halogen, as at a kink": {"50 to 100 °C": "no growth of IrAl, with solid Al2O3 favoured", "125 to 150 °C": "self-limited growth, off the film's composition, with solid Al2O3 favoured", "175 to 350 °C": "self-limited growth, off the film's composition", "375 to 450 °C": "self-limited growth, off the film's composition, with solid C favoured", "475 to 650 °C": "self-limited growth, off the film's composition"}}, "one_simulated_cycle": {"about": "Cycle 51 of rev-vdW-DF2's simulation at 275 °C, on each nm². Only the largest amounts are given.", "doses": [{"dose": "IrCp(CO)2", "gases_given_off_less_taken_up": {"CO(g)": 7.4, "IrCp(CO)2(g)": -3.7, "H2(g)": 2.0}, "left_after_its_purge": {"CCHCHCHC*": 3.9, "AlCpCl*": 1.6}, "change_in_solids": {"Ir(s)": 4.0, "IrAl(s)": -0.33}}, {"dose": "AlCl3", "gases_given_off_less_taken_up": {"AlCpCl2(g)": 1.7, "[AlCl3]2(g)": -0.94, "AlCl3(g)": -0.44, "H2(g)": 0.007}, "left_after_its_purge": {"CCHCHCHC*": 3.9, "AlCl*": 2.3, "AlCl2*": 1.1, "Cl*": 0.78}, "change_in_solids": {"IrAl(s)": -1.1, "Ir(s)": 1.1}}, {"dose": "H2", "gases_given_off_less_taken_up": {"H2(g)": -4.9, "HCl(g)": 3.6, "CpH(g)": 2.0, "AlCl3(g)": 0.014}, "left_after_its_purge": {"CCHCHCHC*": 1.9, "AlCl*": 1.2, "Cl*": 0.21, "AlCl2*": 0.12}, "change_in_solids": {"IrAl(s)": 2.0, "Ir(s)": -2.0}}]}, "simulated_window_up_to_400_°C": {"rev-vdW-DF2": "none", "r²SCAN+rVV10": "none", "optB88-vdW": "none", "RPBE": "none", "agreement": "No functional has one.", "rev-vdW-DF2, if every adsorbate crowds every other": "none", "rev-vdW-DF2, if the steps whose tops weren't found have no barrier": "none", "rev-vdW-DF2, if a metal atom can join or leave the film with one halogen, as at a kink": "none", "self-limited growth, without the window's other conditions": {"rev-vdW-DF2": "125 to 400 °C", "r²SCAN+rVV10": "150 to 400 °C", "optB88-vdW": "150 to 400 °C", "RPBE": "225 to 400 °C"}}}